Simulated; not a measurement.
{"formula": "MgGa2O4", "space_group": "P4_122", "property": "band gap", "method": {"name": "HSE06, without phonons or spin–orbit coupling, but for the values that name the coupling", "program": "dft"}, "structure": {"cell": {"a": 5.85, "c": 8.263}, "sites": [["Mg", "4a", 0, 0.2448, 0], ["Ga", "4b", 0.5, 0.2427, 0], ["Ga", "4c", 0.2534, 0.2534, 0.375], ["O", "8d", 0.0106, 0.2579, 0.7509], ["O", "8d", 0.258, 0.4865, 0.9899]], "relaxed_in": "r²SCAN", "starting_structure": "a calculated one from the Open Quantum Materials Database"}, "values": {"band_gap_eV": 4.76, "gap_type": "indirect", "valence_top_at": "X", "conduction_bottom_at": "Γ", "least_direct_gap_eV": 4.9, "least_direct_gap_at": "Γ", "band_gap_with_spin_orbit_eV": 4.76}, "ground_state": {"method": "r²SCAN", "program": "dft", "energy_above_hull_meV_per_atom": 0, "band_gap_eV": 3.68, "magnetic_order": "none"}, "notes_on_the_results": {"notes": ["Spin–orbit coupling doesn't change the gap in r²SCAN on this structure, and so is taken not to change HSE06's."], "on_the_method": {"known_error": "In our tests on crystals other than halides to which it gave 4 to 6 eV, HSE06 missed 14 measured band gaps by 0.4 eV on average, nearly always too narrow, and 28 edges of absorption by as much, either way."}}, "run_times": {"this_property": ["HSE06 single point (28 atoms, 32 k-points): 48 s on 16 vCPUs (AMD EPYC).", "r²SCAN+SOC single point with band energies (28 atoms, 36 k-points, with a search for the band edges): 5.5 min on 16 vCPUs (AMD EPYC).", "Together these used 1.7 vCPU-hours.", "Of these, the runs added for a study of the band edges with spin–orbit coupling used 87 vCPU-minutes."]}}